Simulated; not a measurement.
{"formula": "Gd2OS2", "space_group": "P2_1/c", "property": "a calculation that gave no result", "of": {"calculation": "magnetocrystalline anisotropy", "settings": {"functional": "r2SCAN", "self-consistent": true}}, "method": {"name": "magnetocrystalline anisotropy, for the crystal as relaxed in r²SCAN", "program": "dft"}, "notes": ["The remaining notes are on the crystal's structure and ground state.", "The gap in r²SCAN is typically 20 to 30% too narrow, by our tests.", "r²SCAN can choose the wrong magnetic order, or give one to a crystal that really has none."], "caution": "The crystal's structure or ground state is in some doubt; see the notes after the results.", "structure": {"cell": {"a": 8.356, "b": 6.999, "c": 6.928, "beta": 99.21}, "sites": [["Gd", "4e", 0.0777, 0.1406, 0.3178], ["Gd", "4e", 0.3619, 0.5545, 0.2492], ["O", "4e", 0.117, 0.0871, 0.6492], ["S", "4e", 0.1784, 0.6384, 0.5704], ["S", "4e", 0.4227, 0.2237, 0.47]], "relaxed_in": "r²SCAN", "starting_structure": "a measured one from the Crystallography Open Database"}, "ground_state": {"method": "r²SCAN", "program": "dft", "energy_above_hull_meV_per_atom": 4, "magnetic_order": "antiferromagnetic", "kind_of_order_is_decided_in_this_method": false}, "notes_on_the_results": {"notes": ["The anisotropy is not settled, since the spins' response to spin–orbit coupling comes out unstable. An unstable response may be the method's fault, or the calculated collinear order may be no minimum.", "The remaining notes are on the crystal's structure and ground state.", "The magnetic order is undecided, since the lowest states are too close to rank with confidence."]}, "run_times": {"this_calculation": ["r²SCAN single point with force-theorem magnetic anisotropy, stopped by an error, 3 runs (40 atoms, 18 k-points, spin-polarised): 3.0 to 5.1 min each on 16 vCPUs (AMD EPYC), summing to 12 min."]}}